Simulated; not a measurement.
{"formula": "Mg2IrIn3", "space_group": "P6_3/mmc", "property": "electric field gradients and quadrupole couplings", "method": {"name": "r²SCAN", "program": "dft", "known_error": "These runs use's own PAW data, which differ from the ground state's."}, "notes": ["The gradients are for atoms at rest. Vzz is the tensor's principal value of largest size. A coupling is the size of eQVzz/h, for the isotope's tabulated quadrupole moment Q (Stone, IAEA, INDC(NDS)-0833, 2021).", "Spin–orbit coupling is left out, which can move the gradients at and beside Ir and In. In our tests it moved some heavy elements' by next to nothing, and Bi's in Bi₂Se₃ by over half."], "caution": "Some of these results are doubtful; see the notes after them.", "values": {"sites": {"Mg": {"Vzz_1e21_V_per_m2": 0.05, "asymmetry": 0.0, "isotope": "25Mg", "quadrupole_coupling_size_MHz": 0.26, "highest_NQR_line_MHz": 0.078}, "Ir": {"Vzz_1e21_V_per_m2": -7.86, "asymmetry": 0.0, "Vzz_axis": "along c", "isotope": "191Ir", "quadrupole_coupling_size_MHz": 155, "highest_NQR_line_MHz": 77.5}, "In": {"Vzz_1e21_V_per_m2": -13.1, "asymmetry": 0.86, "isotope": "115In", "quadrupole_coupling_size_MHz": 244, "highest_NQR_line_MHz": 38.1}}}, "structure": {"cell": {"a": 5.749, "c": 8.79}, "sites": [["Mg", "4f", "1/3", "2/3", 0.0558], ["Ir", "2a", 0, 0, 0], ["In", "6h", 0.8327, 0.6654, 0.25]], "relaxed_in": "r²SCAN", "starting_structure": "a guess, made by putting other elements into a known structure and scaling its cell"}, "ground_state": {"method": "r²SCAN", "program": "dft", "energy_above_hull_meV_per_atom": 172, "magnetic_order": "none"}, "notes_on_the_results": {"notes": ["By Löwdin's projections in the DFT code, Ir's d orbitals hold 8.37 electrons, and dxy + dx²−y² − (dxz + dyz)/2 − dz² is +0.11, with z along the axis of Vzz. These counts move charge from anions to cations, so they compare only between sites with like neighbours, and to about 0.03 electron. A positive imbalance makes Vzz more positive, but uneven p orbitals, which aren't counted, often outweigh it.", "The gradient at Ir is less sure than the known error says.", "At Mg and In, a coarser mesh of k-points may change the gradient by up to a quarter, or by 0.04 × 10²¹ V/m² where it is small.", "Where the asymmetry is near 1, Vzz's sign and axis say little."]}, "run_times": {"this_property": ["r²SCAN single point with electric field gradients (12 atoms, 968 k-points): 65 s on 4 vCPUs (Intel Xeon).", "r²SCAN single point with electric field gradients on a coarser k-mesh as a check (12 atoms, 486 k-points): 40 s on 4 vCPUs (Intel Xeon).", "r²SCAN single point (12 atoms, 486 k-points): 31 s on 4 vCPUs (AMD EPYC).", "Together these used 9.1 vCPU-minutes."]}}